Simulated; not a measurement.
{"formula": "KBiCdBr6", "space_group": "P-31c", "property": "Bader charges", "method": {"name": "r²SCAN+rVV10, with Bader's analysis of the density", "program": "our DFT code", "known_error": "In our tests on over 100 crystals, our DFT code's and VASP's mean charges of an element differed by 0.01 e in the median, and by about 0.3 e at most, in perchlorates, where our DFT code's match a calculation with all the electrons."}, "notes": ["A Bader charge is not an oxidation state: in a salt it's usually smaller, and in an alloy it also counts how the atoms share the space.", "Our own script averages the atoms' charges, and gives any maximum of the density on a bond between two like atoms of a non-metal or metalloid to those atoms.", "The values leave out spin–orbit coupling.", "The remaining notes are on the crystal's structure and ground state.", "Without spin–orbit coupling, the gap in r²SCAN+rVV10 of a compound of Pb, Bi or Po can be far wider than the real one, as it is in PbTe and Bi₂Te₃.", "With spin–orbit coupling a gap in r²SCAN+rVV10 is usually too narrow, so it needn't be nearer the real one than the gap without."], "structure": {"cell": {"a": 7.257, "c": 13.783}, "sites": [["K", "2b", 0, 0, 0], ["Bi", "2c", "1/3", "2/3", 0.25], ["Cd", "2d", "2/3", "1/3", 0.25], ["Br", "12i", 0.0097, 0.3731, 0.6315]], "relaxed_in": "r²SCAN+rVV10", "starting_structure": "a calculated one from the Alexandria database"}, "values": {"mean_charges_e": {"K": 0.86, "Bi": 1.54, "Cd": 1.1, "Br": -0.58}, "mean_basin_volumes_Å3": {"K": 22.1, "Bi": 22.1, "Cd": 17.0, "Br": 41.1}}, "ground_state": {"method": "r²SCAN+rVV10", "program": "our DFT code", "energy_above_hull_meV_per_atom": 23, "magnetic_order": "none"}, "notes_on_the_results": {"notes": ["The basins leave out 2% of the cell, where the density is under 0.001 electrons per bohr³."]}, "run_times": {"this_property": ["Our DFT code, r²SCAN+rVV10 single point with Bader charges (18 atoms, 75 k-points): 19 s on 16 vCPUs (Intel Xeon)."]}}